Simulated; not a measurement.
{"formula": "TlSr3NiO6", "space_group": "C2/c", "property": "magnetic ordering temperature, exchange couplings and magnons", "method": {"name": "r²SCAN+U (U = 2.4 eV on Ni) fit to collinear orders' energies, with a classical Monte Carlo", "program": "The DFT code and UppASD 6.0.2", "known_error": "On oxides and fluorides with a U it was mostly too low, and came within a quarter of the measured ordering temperature for 7 of 9 in our first test but only 1 of 11 in a second, where it gave 0.1 to 2 times the measured one, and it was far too high for a ferromagnetic iodide."}, "notes": ["These values belong to the calculated collinear order, which may well not be the real one, and another order would have others.", "The couplings are from the energies of collinear orders, with the relaxed crystal held. 16 runs were made, in cells of up to 44 atoms. The k-meshes have 36 to 75 points.", "The model leaves out anisotropy, which can hold a collinear order against a small gain.", "The Curie–Weiss temperature is much rougher than an ordering temperature, and can have the wrong sign where couplings compete.", "A coupling's neighbours are the number of such pairs that an atom of its first site has, on average.", "With the same couplings, quantum spins S would have mean-field and Curie–Weiss temperatures (S + 1)/S times as large as these classical ones.", "With a U the couplings and magnons may still be too strong. Classical spins order too low, which can hide that in the temperature.", "The values leave out spin–orbit coupling.", "The remaining notes are on the crystal's structure and ground state.", "In our tests on oxides, the gap in r²SCAN with a U missed measured ones by 0.5 eV on average, and was about as often too wide as too narrow.", "r²SCAN+U can choose the wrong magnetic order, or give one to a crystal that really has none."], "caution": "The crystal's structure or ground state is in some doubt; see the notes after the results.", "structure": {"cell": {"a": 9.212, "b": 9.59, "c": 6.923, "beta": 90.88}, "sites": [["Tl", "4e", 0, 0.7441, 0.25], ["Sr", "4e", 0, 0.1185, 0.25], ["Sr", "8f", 0.185, 0.4332, 0.3799], ["Ni", "4c", 0.25, 0.25, 0], ["O", "8f", 0.073, 0.348, 0.0546], ["O", "8f", 0.1315, 0.0901, 0.9203], ["O", "8f", 0.2271, 0.3224, 0.7059]], "relaxed_in": "r²SCAN+U (U = 2.4 eV on Ni)", "starting_structure": "a guess, made by putting other elements into another crystal's structure, and relaxing or resizing it with learned potentials"}, "values": {"curie_temperature_K": null, "mean_field_temperature_K": null, "curie_weiss_temperature_K": 5.2, "model_keeps_the_order": false, "magnon_bandwidth_meV": null, "mean_spins_with_what_they_induce_μB": {"Ni": 1.0}, "chief_couplings": [{"pair": "Ni–Ni", "distance_Å": 5.72, "neighbours": 2, "J_meV": 0.19}, {"pair": "Ni–Ni", "distance_Å": 5.8, "neighbours": 2, "J_meV": 0.13}, {"pair": "Ni–Ni", "distance_Å": 5.91, "neighbours": 4, "J_meV": 0.05}, {"pair": "Ni–Ni", "distance_Å": 6.65, "neighbours": 2, "J_meV": 0.21}, {"pair": "Ni–Ni", "distance_Å": 6.65, "neighbours": 2, "J_meV": 0.18}, {"pair": "Ni–Ni", "distance_Å": 6.92, "neighbours": 2, "J_meV": -0.13}]}, "ground_state": {"method": "r²SCAN+U", "program": "dft", "energy_above_hull_meV_per_atom": 0, "magnetic_order": "ferromagnetic", "kind_of_order_is_decided_in_this_method": false}, "notes_on_the_results": {"notes": ["They are fitted to E = −Σ J e·e over pairs of unit vectors, so a positive J favours parallel spins. There are 7 couplings, out to 9.2 Å, which take in those of longer bonds. Of the couplings, 1 is too small to tell from none, and taken as none. The fit misses the energies by 0.00 meV per spin, where those energies span 1.4 meV per spin.", "All of one atom's couplings add up to: Ni +1.35 meV.", "Cooled in UppASD, the model ends in a spiral with a period of about 31 Å, 0.01 meV per spin below this order. That gain is 1.7% of the cooled state's energy. In that state the Ni–Ni pairs at 5.72 Å that are parallel in this order have a mean cosine of +0.77, and the Ni–Ni pairs at 6.92 Å that are parallel in this order have a mean cosine of +0.17.", "In a classical Monte Carlo (UppASD) the cooled state orders at 3.5 K, against 5.3 K in mean field. Since that state isn't the collinear order that was calculated, neither of its temperatures is given as a value.", "The remaining notes are on the crystal's structure and ground state.", "The magnetic order is undecided, since the lowest states are too close to rank with confidence.", "The gap depends on the order: in r²SCAN+U and on the same k-points, another state, with opposed spins and no net moment, has a gap that is 0.08 eV wider."]}, "run_times": {"this_property": ["r²SCAN+U single point, 16 runs (spin-polarised): from 19 s (22 atoms, 75 k-points) to 95 s (44 atoms, 36 k-points) on 16 vCPUs, summing to 14 min.", "UppASD, classical Heisenberg Monte Carlo temperature scan with the model's ground state (2 spins and 14 couplings per cell, supercells of some thousands of spins): 39 s on 16 vCPUs (AMD EPYC).", "Together these used 4.0 vCPU-hours."]}}